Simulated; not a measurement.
{"formula": "MgSO4", "space_group": "Pmn2_1", "property": "spin–orbit splittings at the band edges", "method": {"name": "r²SCAN with spin–orbit coupling", "program": "dft", "known_error": "In our tests on 11 semiconductors with no atom heavier than tellurium, r²SCAN's split-off energies were typically 5% under the measured ones (in Carrier and Wei, arXiv:cond-mat/0403409), while its gaps are usually too narrow, and its spin splittings have had only one test against measurement (Sakano et al., arXiv:1205.3005)."}, "notes": ["The bands, and so the gap, were made self-consistent with spin–orbit coupling, with no atom moved.", "Coordinates of k are in the reciprocal axes of the conventional cell.", "The remaining notes are on the crystal's structure and ground state.", "The gap in r²SCAN is typically 20 to 30% too narrow, by our tests."], "values": {"r²SCAN_gap_without_the_coupling_eV": 6.62, "r²SCAN_gap_with_the_coupling_eV": 6.62, "valence_top_at": "zone-boundary point k = (0, 0.5, 0)", "conduction_bottom_at": "Γ", "valence_spin_splitting_meV": 0, "valence_spin_splitting_coefficient_α_eV_Å": "under 0.05", "conduction_spin_splitting_meV": 0, "conduction_spin_splitting_coefficient_α_eV_Å": "under 0.05"}, "structure": {"cell": {"a": 5.907, "b": 4.701, "c": 4.624}, "sites": [["Mg", "2a", 0, 0.0736, 0], ["S", "2a", 0, 0.6669, 0.4279], ["O", "2a", 0, 0.3723, 0.3324], ["O", "2a", 0, 0.6952, 0.7425], ["O", "4b", 0.1992, 0.8221, 0.3021]], "relaxed_in": "r²SCAN", "starting_structure": "a calculated one from the Open Quantum Materials Database"}, "ground_state": {"method": "r²SCAN", "program": "dft", "energy_above_hull_meV_per_atom": 27, "magnetic_order": "none"}, "notes_on_the_results": {"notes": ["Without the coupling, neither edge is a threefold level that lies clear of the other bands, so no split-off energy is given.", "Spins at the valence edge: the band's two branches lie within 1 meV of each other. Near the zone-boundary point k = (0, 0.5, 0) they have no splitting that is linear in k, or one with a coefficient under 0.05 eV Å. The fit gives about 0.009, which is too small to be resolved here.", "Spins at the conduction edge: the band's two branches lie within 1 meV of each other. Near Γ they have no splitting that is linear in k, or one with a coefficient under 0.05 eV Å.", "The remaining notes are on the crystal's structure and ground state.", "The crystal lies 27 meV per atom above another structure of this formula, a measured one (COD 2300128) in space group Cmcm."]}, "run_times": {"this_property": ["r²SCAN+SOC single point with band energies (12 atoms, 72 k-points, with a search for the band edges over many further k-points): 20 s on 16 vCPUs (Intel Xeon)."]}}